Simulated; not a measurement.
{"formula": "Na6MnO4", "space_group": "P6_3mc", "property": "refractive index and optical absorption", "method": {"name": "r²SCAN+U by independent particles, moved to HSE06's gap, without excitons, local fields, phonons or spin–orbit coupling", "program": "dft", "known_error": "We have no test on magnets, and in our tests on 54 other crystals with direct gaps over 1.2 eV, it missed the refractive index measured below the gap by 3% on average."}, "notes": ["In a magnet one shift for all transitions is crude, and those within an ion's own shell, which colour many such crystals, are missing.", "The onsets share the error of HSE06's gap. In our tests on 44 magnetic insulators of 3d metals, HSE06 missed the measured gap, mostly an edge of absorption, by 0.7 eV on average, and was usually too wide.", "The remaining notes are on the crystal's structure and ground state.", "In our tests on oxides of divalent Mn or Ni, the gap in r²SCAN with a U was mostly too narrow, by up to 1.8 eV.", "r²SCAN+U can choose the wrong magnetic order, or give one to a crystal that really has none."], "caution": "The crystal's structure or ground state is in some doubt; see the notes after the results.", "structure": {"cell": {"a": 7.636, "c": 5.867}, "sites": [["Na", "6c", 0.1401, 0.8599, 0], ["Na", "6c", 0.4616, 0.5384, 0.3316], ["Mn", "2b", "1/3", "2/3", 0.7262], ["O", "2b", "1/3", "2/3", 0.0697], ["O", "6c", 0.1869, 0.8131, 0.6088]], "relaxed_in": "r²SCAN+U (U = 1.7 eV on Mn)", "starting_structure": "a calculated one from the Materials Project"}, "values": {"refractive_index_at_long_wavelengths": 1.73, "electronic_permittivity": 3.01, "refractive_index_at_589_nm": 1.88, "refractive_index_at_589_nm_by_polarisation": {"across c": 1.9, "along c": 1.84}, "birefringence_at_long_wavelengths": 0.033, "birefringence_at_589_nm": 0.066, "abbe_number": null, "onset_of_direct_absorption_at_1_per_μm_eV": 1.94, "onset_above_band_gap_eV": 0.03, "onset_of_direct_absorption_at_10_per_μm_eV": 4.19, "direct_absorption_at_589_nm_per_μm": 3.0, "efficiency_of_an_ideal_solar_cell_0.5_μm_thick_by_direct_absorption_percent": 23.0}, "ground_state": {"method": "r²SCAN+U", "program": "dft", "energy_above_hull_meV_per_atom": 14, "magnetic_order": "ferromagnetic", "kind_of_order_is_decided_in_this_method": false}, "notes_on_the_results": {"notes": ["Every transition is moved up by 0.77 eV, which makes the least direct gap 1.92 eV, as in HSE06. That is also its band gap, to within 0.02 eV.", "The transition across r²SCAN+U's least direct gap, at Γ, is allowed: its Kane energy 2|p|²/m is 2.14 eV, as a mean over polarisations (2.3 across c and 1.8 along c). That is summed over the 3 transitions within about 0.03 eV of the lowest.", "Up to 9 eV, the mean ε₂, smoothed, has peaks of 1.1 at 5.0 eV and 4.1 at 7.5 eV.", "Light of 589 nm lies above the direct gap, so the index there is the real part of a complex one, which we haven't tested and which can change fast with the wavelength. The mean index doesn't rise from 656 nm to 486, where it is 1.89 and 1.80, so it has no Abbe number.", "Sunlight (AM1.5G) offers 16.8 mA/cm² above the band gap of 1.91 eV, of which a film 500 nm thick on a mirror, with no reflection at its front, absorbs 15.6. With only the radiative loss of a perfect absorber with that gap, a film's efficiency would be 23.0%.", "The remaining notes are on the crystal's structure and ground state.", "The magnetic order is undecided, since the lowest states are too close to rank with confidence.", "The gap depends on the order: in r²SCAN+U and on the same k-points, another state, with opposed spins and no net moment, has a gap that is 0.14 eV wider."]}, "run_times": {"this_property": ["HSE06 single point with band energies (22 atoms, 36 k-points, bands at 3 k-points, spin-polarised): 99 s on 16 vCPUs (AMD EPYC).", "r²SCAN+U single point with independent-particle optics, 2 runs (22 atoms, 252 k-points, spin-polarised): 57 s (1 k-point for the optics, 39 empty bands) and 12 min (75 empty bands) on 16 vCPUs (AMD EPYC).", "Together these used 3.8 vCPU-hours."]}}